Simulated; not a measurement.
{"what": "Decomposition of CH3CH(CH3)NC(CH3)NC(CH3)CH3 in the gas", "formula": "C8H16N2", "about": "The first step by which one uncharged molecule falls into two, in the gas, which competes with atomic layer deposition. Routes of several steps, chains of radicals, reactions between molecules and those on surfaces weren't searched, and any of them can be far faster. The molecule is a precursor, a co-reactant or a possible by-product of a cycle that deposits a conductor, and may never have been made. Formulas show which atoms are joined, and no multiple bonds.", "method": {"program": "The DFT code, in Gaussian basis sets, with all electrons and scalar relativity (X2C), but for the values that are marked as in plane waves.", "search": "The learned potential OrbMol-v2 searched each species' shapes, conformers and spins. It also ranked the breaking of every bond outside a ring, and the usual eliminations, in which an atom or group moves through a ring of up to six to another that then leaves. It sought the saddles of up to six with low products. DFT followed the loss of each ligand from a metal, and what the potential found likeliest of the rest. Retro-ene steps, those that break two bonds of a ring, and most within one alkyl group weren't searched.", "structures": "The lowest few forms of each low spin, and the saddles, were relaxed in PBE0-D3(BJ), which also gave the harmonic vibrations. That used x2c-TZVPPall on C and H, and the energies' basis on other atoms.", "energies": "Single points on those structures, each with a search for lower electronic states, in x2c-TZVPPall (quadruple zeta from K on) with added diffuse functions, and with no counterpoise correction. Open shells are unrestricted, and so is a singlet where that lowers it. Each species has the spin that is lowest in ωB97M-V, which is the main method, and a saddle has the molecule's. ωB97M(2) is a double hybrid, which can fail badly for a partly filled d shell.", "CCSD(T)": "On restricted Hartree–Fock orbitals, in x2c-TZVPPall, plus MP2's change on going to x2c-QZVPPall with added diffuse functions. Hf to Hg instead have cc-pwCVTZ-PP and cc-pwCVQZ-PP, with core potentials. The valence is correlated, with any shells just under it. It isn't extrapolated to a complete basis.", "plane_waves": "Four functionals that are used on metals' surfaces are shown for comparison, and enter no rate. They are PAW single points on the same structures and spins, with 10 Å or more between periodic images, and cutoffs centred on 510 or 570 eV. RPBE has no dispersion, and optB88-vdW is close kin to rev-vdW-DF2, so their agreement shows little.", "thermal_terms": "An ideal gas of rigid rotors with unscaled harmonic vibrations, in one conformer. The entropy of modes under about 100 cm⁻¹ is damped by Grimme's formula. All the methods share these terms, and the spin–orbit shift.", "charges_and_bond_orders": "Intrinsic charges come from the DFT code's own form of intrinsic atomic orbitals, and bond orders are Wiberg–Mayer indices in similar orbitals.", "rates": "A channel with a saddle has transition-state theory's rate, with no tunnelling. One without is a rough ceiling, as no path was calculated: the equilibrium constant, times the rate at which its products would rejoin at every collision of hard spheres 5 Å across. That ceiling and kT/h cap every channel. A barrier to rejoining, a change of spin or the need to line up can make the real rate lower by powers of ten. Each is then slowed to 100 Pa of N2 by Lindemann and Hinshelwood's formula, with strong collisions and harmonic states. They're forward rates alone, and an error of 10 kJ/mol changes one 8-fold at 300 °C. The shared entropies' error can be tenfold too, and isn't in the spread."}, "check_against_measurements": "On 36 measured main-group bond enthalpies (nearly all to H, halogens or alkyls, and none of them to Ga or In), ωB97M-V is off by a mean of 10 kJ/mol (3.1%), and passes the marks that were set beforehand. A check on 9 measured activation energies (of β-hydride elimination from alkyls of B, Al and Ga, and of the decay of SiH4, Si2H6 and GeH4) missed its marks, as only 5 gave a saddle in PBE0. With ωB97M-V added for such saddles, 9 of the same cases give one, and ωB97M-V is off by a mean of 10 kJ/mol (6.3%), and most on Si2H6, whose saddle lies under its products. Its changes between like molecules are 83% off, and too few are clear for a verdict. Those had too few cases like this molecule's fastest channel to check it. Against 5 measured rates of silanes' and aluminium alkyls' eliminations at high pressure, the rates were off by a mean factor of 18.1 in ωB97M-V, 19.8 in PBE0-D3(BJ) and 86.0 in r²SCAN-D4. As free-energy barriers, in ωB97M-V, 8 differences between them of over 0.2 eV (0.68 on average) were 29% off, and 100% had the right sign. So ωB97M-V missed our pass mark (tenfold, with differences under 50% off and 85% right in sign). No transition metal's rate was checked, nor the slowing at low pressure.", "searched": {"starts_of_the_molecule": 32, "channels_ranked_by_the_learned_potential": 13, "saddles_sought": 2, "saddles_that_it_found": 1}, "doubts": ["A molecule with a ring or a multiple bond often falls apart fastest by a shift of hydrogen, a retro-ene step or its ring's opening, which the total lacks.", "Some of these results are doubtful; see the notes after them."], "channels": [{"reaction": "CH3CH(CH3)NC(CH3)NC(CH3)CH3 → CH3C(CH3)NC(CH3)N + CH3CHCH3", "how": "a covalent bond breaks", "products_less_the_molecule": {"enthalpy_at_298_K_kJ_per_mol": {"ωB97M-V": 320.1, "PBE0-D3(BJ)": 306.3, "r²SCAN-D4": 283.6, "ωB97M(2)": 329.9, "CCSD(T)": 323.7}, "agreement": "They agree on its sign, and span 46 kJ/mol, or 14% of ωB97M-V's.", "the_same_in_plane_waves": {"rev-vdW-DF2": 312.0, "r²SCAN+rVV10": 286.1, "optB88-vdW": 304.9, "RPBE": 255.3}, "PBE0-D3(BJ)_entropy_at_298_K_and_1_bar_J_per_mol_K": 208}, "ceiling_on_the_forward_rate_at_300_°C": {"log10_per_s_in_100_Pa_of_N2": {"ωB97M-V": -8.3, "PBE0-D3(BJ)": -7.1, "r²SCAN-D4": -5.0, "ωB97M(2)": -9.2, "CCSD(T)": -8.7}, "in_ωB97M-V": {"at_high_pressure": {"log10_per_s": -8.3, "Arrhenius_energy_kJ_per_mol": 320, "log10_of_the_prefactor_per_s": 20.8}, "log10_of_the_share_of_10_Pa_of_this_reactant_that_this_step_alone_would_split_at_equilibrium": -7.1}}}, {"reaction": "CH3CH(CH3)NC(CH3)NC(CH3)CH3 → CH3CHNC(CH3)NC(CH3)CH3 + CH3", "how": "a covalent bond breaks", "products_less_the_molecule": {"enthalpy_at_298_K_kJ_per_mol": {"ωB97M-V": 313.5, "PBE0-D3(BJ)": 292.3, "r²SCAN-D4": 264.7, "ωB97M(2)": 324.1, "CCSD(T)": 317.7}, "agreement": "They agree on its sign, and span 59 kJ/mol, or 19% of ωB97M-V's.", "the_same_in_plane_waves": {"rev-vdW-DF2": 288.5, "r²SCAN+rVV10": 267.0, "optB88-vdW": 283.6, "RPBE": 249.0}, "PBE0-D3(BJ)_entropy_at_298_K_and_1_bar_J_per_mol_K": 173}, "ceiling_on_the_forward_rate_at_300_°C": {"log10_per_s_in_100_Pa_of_N2": {"ωB97M-V": -9.3, "PBE0-D3(BJ)": -7.4, "r²SCAN-D4": -4.9, "ωB97M(2)": -10.3, "CCSD(T)": -9.7}, "in_ωB97M-V": {"at_high_pressure": {"log10_per_s": -9.3, "Arrhenius_energy_kJ_per_mol": 316, "log10_of_the_prefactor_per_s": 19.4}, "log10_of_the_share_of_10_Pa_of_this_reactant_that_this_step_alone_would_split_at_equilibrium": -7.7}}}, {"reaction": "CH3CH(CH3)NC(CH3)NC(CH3)CH3 → CH3C(CH3)NC(CH3)NH + CH3CHCH2", "how": "H moves from C to N through a ring of 4 atoms, and the bond between that N and C breaks", "products_less_the_molecule": {"enthalpy_at_298_K_kJ_per_mol": {"ωB97M-V": 81.1, "PBE0-D3(BJ)": 91.3, "r²SCAN-D4": 84.3, "ωB97M(2)": 85.6, "CCSD(T)": 81.8}, "agreement": "They agree on its sign, and span 10 kJ/mol, or 13% of ωB97M-V's.", "the_same_in_plane_waves": {"rev-vdW-DF2": 81.2, "r²SCAN+rVV10": 87.4, "optB88-vdW": 79.8, "RPBE": 41.3}, "PBE0-D3(BJ)_entropy_at_298_K_and_1_bar_J_per_mol_K": 182}, "saddle": {"notes": "It's the lowest of 40 tries with the learned potential, refined in PBE0-D3(BJ). Only the potential's own saddle, which lies close by, was followed downhill to both sides.", "over_the_molecule": {"enthalpy_at_298_K_kJ_per_mol": {"ωB97M-V": 281.5, "PBE0-D3(BJ)": 258.1, "r²SCAN-D4": 245.1, "ωB97M(2)": 280.7, "CCSD(T)": 275.2}, "agreement": "They agree on its sign, and span 36 kJ/mol, or 13% of ωB97M-V's.", "the_same_in_plane_waves": {"rev-vdW-DF2": 229.1, "r²SCAN+rVV10": 244.8, "optB88-vdW": 234.9, "RPBE": 234.4}, "PBE0-D3(BJ)_entropy_at_298_K_and_1_bar_J_per_mol_K": -5}, "in_PBE0-D3(BJ)": {"imaginary_wavenumber_cm⁻¹": 980, "breaking": [{"bond": "C–H", "length_Å": 1.761, "PBE0_order": 0.25}, {"bond": "C–N", "length_Å": 1.522, "PBE0_order": 0.87}], "forming": [{"bond": "N–H", "length_Å": 1.126, "PBE0_order": 0.62}], "atoms_Å": "C 0.000 0.000 0.000; H -0.522 -0.074 0.952; H 0.390 -0.988 -0.259; H 0.863 0.662 0.099; C -0.893 0.495 -1.094; C -0.234 0.809 -2.396; H -0.968 1.140 -3.126; H 0.288 -0.073 -2.776; H 0.523 1.586 -2.259; N -2.144 0.691 -0.986; C -2.892 0.366 0.121; C -3.736 1.459 0.675; H -4.235 1.135 1.586; H -3.136 2.345 0.886; H -4.490 1.745 -0.065; N -3.067 -0.853 0.544; C -2.774 -2.107 -0.266; H -2.213 -1.810 -1.158; C -1.968 -3.062 0.585; H -2.539 -3.339 1.473; H -1.017 -2.634 0.908; H -1.766 -3.972 0.018; C -4.178 -2.511 -0.484; H -4.110 -1.235 0.728; H -4.455 -3.524 -0.207; H -4.655 -2.131 -1.382"}}, "forward_rate_at_300_°C": {"log10_per_s_in_100_Pa_of_N2": {"ωB97M-V": -12.8, "PBE0-D3(BJ)": -10.7, "r²SCAN-D4": -9.5, "ωB97M(2)": -12.8, "CCSD(T)": -12.3}, "in_ωB97M-V": {"at_high_pressure": {"log10_per_s": -12.8, "Arrhenius_energy_kJ_per_mol": 287, "log10_of_the_prefactor_per_s": 13.3}, "log10_of_the_share_of_10_Pa_of_this_reactant_that_this_step_alone_would_split_at_equilibrium": 0.0}}}, {"reaction": "CH3CH(CH3)NC(CH3)NC(CH3)CH3 → CH3CH(CH3)NCCH2 + CH3C(CH3)NH", "how": "an elimination", "products_less_the_molecule": {"enthalpy_at_298_K_kJ_per_mol": {"ωB97M-V": 127.0, "PBE0-D3(BJ)": 137.2, "r²SCAN-D4": 128.1, "ωB97M(2)": 131.7, "CCSD(T)": 131.5}, "agreement": "They agree on its sign, and span 10 kJ/mol, or 8% of ωB97M-V's.", "the_same_in_plane_waves": {"rev-vdW-DF2": 124.0, "r²SCAN+rVV10": 131.6, "optB88-vdW": 123.1, "RPBE": 80.5}, "PBE0-D3(BJ)_entropy_at_298_K_and_1_bar_J_per_mol_K": 177}, "saddle": "In 24 tries the learned potential found no saddle that joins these, which doesn't show that there is none. It has no rate."}], "these_channels_together": {"conditions": "10 Pa of the vapour in 100 Pa of N2. In ωB97M-V at 300 °C the fastest is CH3CH(CH3)NC(CH3)NC(CH3)CH3 → CH3C(CH3)NC(CH3)N + CH3CHCH3, which has only a ceiling. It's for single molecules, with no oligomer counted.", "fastest_of_them_at_300_°C": {"ωB97M-V": "CH3CH(CH3)NC(CH3)NC(CH3)CH3 → CH3C(CH3)NC(CH3)N + CH3CHCH3", "PBE0-D3(BJ)": "CH3CH(CH3)NC(CH3)NC(CH3)CH3 → CH3C(CH3)NC(CH3)N + CH3CHCH3", "r²SCAN-D4": "CH3CH(CH3)NC(CH3)NC(CH3)CH3 → CH3CHNC(CH3)NC(CH3)CH3 + CH3", "ωB97M(2)": "CH3CH(CH3)NC(CH3)NC(CH3)CH3 → CH3C(CH3)NC(CH3)N + CH3CHCH3", "CCSD(T)": "CH3CH(CH3)NC(CH3)NC(CH3)CH3 → CH3C(CH3)NC(CH3)N + CH3CHCH3"}, "log10_of_the_ceiling_on_the_forward_rate_per_s": {"100 °C": {"ωB97M-V": -23.9, "PBE0-D3(BJ)": -21.6, "r²SCAN-D4": -17.8, "ωB97M(2)": -25.3, "CCSD(T)": -24.4}, "200 °C": {"ωB97M-V": -14.5, "PBE0-D3(BJ)": -12.7, "r²SCAN-D4": -9.9, "ωB97M(2)": -15.5, "CCSD(T)": -14.9}, "300 °C": {"ωB97M-V": -8.3, "PBE0-D3(BJ)": -6.9, "r²SCAN-D4": -4.6, "ωB97M(2)": -9.2, "CCSD(T)": -8.6}, "400 °C": {"ωB97M-V": -4.0, "PBE0-D3(BJ)": -2.8, "r²SCAN-D4": -0.9, "ωB97M(2)": -4.7, "CCSD(T)": -4.3}}, "spread_across_methods_in_powers_of_ten": {"100 °C": 7.4, "200 °C": 5.7, "300 °C": 4.6, "400 °C": 3.8}, "°C_at_which_the_ceiling_on_the_forward_rate_reaches_0.01_per_s": {"ωB97M-V": 460, "PBE0-D3(BJ)": 425, "r²SCAN-D4": 370, "ωB97M(2)": 480, "CCSD(T)": 465}, "°C_at_which_CH3CH(CH3)NC(CH3)NC(CH3)CH3 → CH3C(CH3)NC(CH3)N + CH3CHCH3_alone_would_split_1%_of_10_Pa_of_its_reactant_at_equilibrium": {"ωB97M-V": 600, "PBE0-D3(BJ)": 565, "r²SCAN-D4": 505, "ωB97M(2)": 630, "CCSD(T)": 610}}, "species": [{"species": "CH3CH(CH3)NC(CH3)NC(CH3)CH3", "spin_in_ωB97M-V": "singlet", "in_PBE0-D3(BJ)": {"bond_lengths_Å": {"C–H": [1.09, 1.1], "C–C": [1.5, 1.52], "C–N": [1.27, 1.4, 1.45]}, "dipole_moment_D": 3.21, "highest_filled_level_eV": -6.6, "orbital_gap_eV": 6.23, "zero_point_energy_kJ_per_mol": 604.9, "entropy_at_298_K_J_per_mol_K": 463, "atoms_Å": "C 0.000 0.000 0.000; H -0.462 -0.066 0.983; H -0.672 0.521 -0.686; H 0.125 -1.014 -0.391; C 1.332 0.688 0.047; C 1.997 0.927 -1.270; H 2.965 1.402 -1.125; H 1.371 1.562 -1.902; H 2.130 -0.016 -1.807; N 1.916 1.063 1.107; C 1.371 0.880 2.382; C 0.721 2.107 2.937; H 0.397 1.919 3.958; H 1.419 2.946 2.915; H -0.139 2.391 2.324; N 1.479 -0.162 3.097; C 2.135 -1.350 2.590; H 2.365 -1.271 1.519; C 3.445 -1.533 3.341; H 3.255 -1.600 4.414; H 4.113 -0.688 3.166; H 3.951 -2.445 3.018; C 1.211 -2.539 2.799; H 0.273 -2.408 2.255; H 0.971 -2.644 3.859; H 1.683 -3.461 2.454"}}, {"species": "CH3CHCH3", "spin_in_ωB97M-V": "doublet", "in_PBE0-D3(BJ)": {"bond_lengths_Å": {"C–H": [1.08, 1.09, 1.1], "C–C": [1.48]}, "atoms_Å": "C 0.000 0.000 0.000; H 0.983 -0.207 -0.439; H -0.276 -0.847 0.629; H 0.144 0.864 0.668; C -1.012 0.274 -1.046; H -2.031 -0.060 -0.892; C -0.725 1.225 -2.144; H -0.681 2.265 -1.784; H -1.482 1.189 -2.928; H 0.250 1.025 -2.601"}}, {"species": "CH3C(CH3)NC(CH3)N", "spin_in_ωB97M-V": "doublet", "in_PBE0-D3(BJ)": {"bond_lengths_Å": {"C–H": [1.09], "C–C": [1.49, 1.5], "C–N": [1.25, 1.27, 1.4]}, "atoms_Å": "C 0.000 0.000 0.000; H -1.016 -0.371 -0.159; H 0.104 0.181 1.073; H 0.716 -0.756 -0.314; C 0.209 1.271 -0.758; C -0.673 2.417 -0.374; H -1.706 2.076 -0.272; H -0.614 3.241 -1.081; H -0.365 2.795 0.604; N 1.104 1.282 -1.661; C 1.404 2.434 -2.404; C 1.325 2.265 -3.892; H 1.644 3.172 -4.400; H 0.299 2.026 -4.179; H 1.959 1.429 -4.190; N 1.803 3.499 -1.874"}}, {"species": "CH3", "spin_in_ωB97M-V": "doublet", "in_PBE0-D3(BJ)": {"bond_lengths_Å": {"C–H": [1.08]}, "atoms_Å": "C 0.000 0.000 0.000; H 0.208 0.568 0.894; H -0.318 -1.029 0.076; H 0.110 0.460 -0.970"}}, {"species": "CH3CHNC(CH3)NC(CH3)CH3", "spin_in_ωB97M-V": "doublet", "in_PBE0-D3(BJ)": {"bond_lengths_Å": {"C–H": [1.09], "C–C": [1.48, 1.49, 1.5], "C–N": [1.29, 1.3, 1.34, 1.35]}, "atoms_Å": "C 0.000 0.000 0.000; H 0.630 -0.868 0.224; H -1.020 -0.279 0.283; H 0.321 0.839 0.616; C 0.075 0.358 -1.438; H -0.232 -0.405 -2.159; N 0.488 1.531 -1.814; C 0.526 1.878 -3.111; C 0.096 0.968 -4.214; H 0.714 0.065 -4.248; H -0.940 0.638 -4.080; H 0.176 1.484 -5.167; N 0.856 3.140 -3.475; C 1.671 3.914 -2.847; C 1.738 5.343 -3.271; H 1.025 5.541 -4.069; H 1.522 6.001 -2.423; H 2.747 5.598 -3.612; C 2.590 3.509 -1.739; H 2.112 3.682 -0.771; H 2.831 2.449 -1.782; H 3.505 4.105 -1.773"}}, {"species": "CH3CHCH2", "spin_in_ωB97M-V": "singlet", "in_PBE0-D3(BJ)": {"bond_lengths_Å": {"C–H": [1.08, 1.09], "C–C": [1.32, 1.49]}, "atoms_Å": "C 0.000 0.000 0.000; H 0.525 0.502 0.806; H -0.525 0.626 -0.711; C 0.003 -1.321 -0.107; H -0.538 -1.779 -0.932; C 0.697 -2.253 0.824; H 1.432 -2.864 0.292; H 1.212 -1.713 1.619; H -0.012 -2.948 1.284"}}, {"species": "CH3C(CH3)NC(CH3)NH", "spin_in_ωB97M-V": "singlet", "in_PBE0-D3(BJ)": {"bond_lengths_Å": {"C–H": [1.09], "C–C": [1.5], "C–N": [1.27, 1.4], "N–H": [1.02]}, "atoms_Å": "C 0.000 0.000 0.000; H -0.205 1.060 0.172; H 0.695 -0.105 -0.831; H 0.483 -0.374 0.906; C -1.287 -0.734 -0.235; C -2.303 -0.648 0.858; H -2.572 0.395 1.045; H -3.195 -1.210 0.593; H -1.890 -1.038 1.792; N -1.562 -1.404 -1.275; C -0.668 -1.558 -2.336; C -0.920 -0.642 -3.490; H -0.241 -0.882 -4.304; H -0.779 0.398 -3.185; H -1.954 -0.740 -3.825; N 0.234 -2.450 -2.398; H 0.249 -2.995 -1.537"}}, {"species": "CH3CH(CH3)NCCH2", "spin_in_ωB97M-V": "singlet", "in_PBE0-D3(BJ)": {"bond_lengths_Å": {"C–H": [1.08, 1.09, 1.1], "C–C": [1.31, 1.52], "C–N": [1.21, 1.46]}, "atoms_Å": "C 0.000 0.000 0.000; H 0.233 -1.007 -0.316; H 0.302 0.834 -0.618; C -0.650 0.207 1.117; N -1.313 0.395 2.112; C -0.737 0.592 3.443; H 0.357 0.541 3.379; C -1.238 -0.514 4.352; H -0.935 -1.494 3.981; H -0.835 -0.386 5.358; H -2.328 -0.492 4.408; C -1.145 1.964 3.946; H -2.233 2.041 3.993; H -0.775 2.749 3.285; H -0.740 2.135 4.945"}}, {"species": "CH3C(CH3)NH", "spin_in_ωB97M-V": "singlet", "in_PBE0-D3(BJ)": {"bond_lengths_Å": {"C–H": [1.09], "C–C": [1.5], "C–N": [1.27], "N–H": [1.02]}, "atoms_Å": "C 0.000 0.000 0.000; H -0.010 0.065 -1.088; H 0.692 -0.791 0.300; H -0.992 -0.305 0.344; C 0.393 1.305 0.629; C 0.435 1.322 2.126; H 1.140 0.573 2.497; H 0.730 2.305 2.483; H -0.544 1.063 2.539; N 0.686 2.362 -0.008; H 0.619 2.205 -1.014"}}], "relaxed_again_in_plane_waves": {"method": "From the same search, relaxed in rev-vdW-DF2 with the spin held, and with vibrations by finite differences. Its entropy is harmonic, at 1 bar, with softer modes raised to 50 cm⁻¹.", "species": [{"species": "CH3CH(CH3)NC(CH3)NC(CH3)CH3", "in_rev-vdW-DF2": {"spin": "singlet", "entropy_at_298_K_J_per_mol_K": 473, "wavenumbers_cm⁻¹_(imaginary_as_negative)": "16 58 92 101 127 154 159 166 212 224 260 303 350 412 425 438 470 522 605 639 759 816 863 898 903 914 921 930 1018 1023 1064 1066 1108 1118 1156 1221 1238 1304 1319 1341 1346 1349 1356 1361 1415 1418 1421 1424 1429 1430 1436 1438 1442 1458 1629 1675 2873 2937 2938 2940 2942 2943 2987 2993 2996 3008 3010 3015 3017 3040 3055 3057"}}]}, "notes_on_the_results": {"doubts": ["The total lacks CH3CH(CH3)NC(CH3)NC(CH3)CH3 → CH3CH(CH3)NCCH2 + CH3C(CH3)NH, which has no rate but may be faster."]}, "run_times": ["search over shapes, conformers and spins, with the learned potential OrbMol-v2 (26 atoms): 94 s on 16 vCPUs (AMD EPYC).", "rev-vdW-DF2 relaxations and vibrations in plane waves, in the DFT code (26 atoms): 3,027 s on 8 vCPUs (AMD EPYC).", "single points in four functionals in plane waves, in the DFT code, in which at least one calculation stopped for want of memory, 3 runs (26 atoms): 62 to 97 s each on 8 vCPUs (AMD EPYC).", "single points in four functionals in plane waves, in the DFT code, 3 runs (26 atoms): 62 to 170 s each on 16 vCPUs (AMD EPYC).", "PBE0-D3(BJ) relaxations and vibrations, in the DFT code, 4 runs (16 to 26 atoms): 97 to 187 s each on 8 vCPUs (AMD EPYC).", "single points in four functionals, with PBE0's charges and bond orders, in the DFT code, 5 runs (16 to 26 atoms): 55 to 194 s each on 8 vCPUs (AMD EPYC).", "survey of the ways to fall apart, with the learned potential OrbMol-v2 (26 atoms): 34 s on 16 vCPUs (Intel Xeon).", "CCSD(T) in a triple-zeta basis, and MP2 in a quadruple-zeta one, in the DFT code, 2 runs (26 atoms): 443 to 964 s each on 32 vCPUs (AMD EPYC).", "search over shapes, conformers and spins, with the learned potential OrbMol-v2, 8 runs (4 to 22 atoms): 16 to 110 s each on 4 vCPUs (AMD EPYC, Intel Xeon).", "PBE0-D3(BJ) relaxations and vibrations, in the DFT code, 5 runs (4 to 15 atoms): 8 to 101 s each on 4 vCPUs (AMD EPYC).", "single points in four functionals, with PBE0's charges and bond orders, in the DFT code, 5 runs (4 to 15 atoms): 8 to 57 s each on 4 vCPUs (AMD EPYC).", "CCSD(T) in a triple-zeta basis, and MP2 in a quadruple-zeta one, in the DFT code, 3 runs (9 to 11 atoms): 7 to 39 s each on 8 vCPUs (AMD EPYC).", "single points in four functionals in plane waves, in the DFT code, 8 runs (4 to 22 atoms): 67 to 259 s each on 8 vCPUs (AMD EPYC).", "CCSD(T) in a triple-zeta basis, and MP2 in a quadruple-zeta one, in the DFT code, 3 runs (15 to 17 atoms): 37 to 612 s each on 16 vCPUs (AMD EPYC).", "CCSD(T) in a triple-zeta basis, and MP2 in a quadruple-zeta one, in the DFT code (4 atoms): 4 s on 4 vCPUs (AMD EPYC).", "CCSD(T) in a triple-zeta basis, and MP2 in a quadruple-zeta one, in the DFT code (22 atoms): 47 s on one H100.", "search for a saddle point, with the learned potential OrbMol-v2, 2 runs (26 atoms): 401 to 459 s each on 16 vCPUs (AMD EPYC).", "PBE0-D3(BJ) saddle search and vibrations, in the DFT code (26 atoms): 182 s on 8 vCPUs (AMD EPYC)."]}